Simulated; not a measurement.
{"formula": "CeHICl", "space_group": "P6_3mc", "property": "electric field gradients and quadrupole couplings", "method": {"name": "r²SCAN+rVV10", "program": "dft", "known_error": "In our tests on 74 crystals, none a known magnet or with a U, 83 quadrupole couplings lay typically 10% from the measured ones, but small ones can be far off, and in four salts with nearly degenerate d orbitals Fe's Mössbauer splittings were mostly 1.6 to 3 times too large."}, "notes": ["The gradients are for atoms at rest. Vzz is the tensor's principal value of largest size. A coupling is the size of eQVzz/h, for the isotope's tabulated quadrupole moment Q (Stone, IAEA, INDC(NDS)-0833, 2021).", "Spin–orbit coupling is left out, which can move the gradients at and beside Ce and I. In our tests it moved some heavy elements' by next to nothing, and Bi's in Bi₂Se₃ by over half.", "The gradients are those of the magnetic state, whose order, uneven filling of the orbitals or slight distortion can give a site a gradient or an asymmetry that the structure's symmetry forbids. Where it makes a site's atoms differ, the largest is given. An NQR line leaves out the hyperfine field of that order, which would split it.", "Our tests had no ²H.", "The remaining notes are on the crystal's structure and ground state.", "r²SCAN leaves the 4f electron of trivalent Ce at the Fermi level, which can make an insulator a metal. A partly filled 4f shell has several states in r²SCAN, and a calculation can end in one that is up to 0.1 eV per atom above the lowest.", "r²SCAN+rVV10 can choose the wrong magnetic order, or give one to a crystal that really has none."], "caution": "The crystal's structure or ground state is in some doubt; see the notes after the results.", "values": {"sites": {"Ce": {"Vzz_1e21_V_per_m2": null}, "H": {"Vzz_1e21_V_per_m2": -0.38, "asymmetry": 0.0, "isotope": "2H", "quadrupole_coupling_size_MHz": 0.026, "highest_NQR_line_MHz": 0.02}, "I": {"Vzz_1e21_V_per_m2": 6.82, "asymmetry": 0.08, "isotope": "127I", "quadrupole_coupling_size_MHz": 113, "highest_NQR_line_MHz": 34.0}, "Cl": {"Vzz_1e21_V_per_m2": -0.23, "asymmetry": 0.76, "Vzz_axis": "at 66° to its shortest bond (to Ce)", "isotope": "35Cl", "quadrupole_coupling_size_MHz": 0.457, "highest_NQR_line_MHz": 0.25}}}, "structure": {"cell": {"a": 4.072, "c": 14.161}, "sites": [["Ce", "2a", 0, 0, 0], ["H", "2b", "1/3", "2/3", 0.0039], ["I", "2b", "1/3", "2/3", 0.6564], ["Cl", "2b", "1/3", "2/3", 0.3797]], "relaxed_in": "r²SCAN+rVV10", "starting_structure": "a calculated one from the Open Quantum Materials Database"}, "ground_state": {"method": "r²SCAN+rVV10", "program": "dft", "energy_above_hull_meV_per_atom": 3, "magnetic_order": "ferromagnetic", "kind_of_order_is_decided_in_this_method": false}, "notes_on_the_results": {"notes": ["In 10²¹ V/m², Vzz comes out as +9.26 (asymmetry 0.02) at Ce. That isn't given as a value, since the f shell may be partly filled, and this calculation can't be relied on for which of its orbitals are filled.", "By Löwdin's projections, Cl's p orbital along the axis of Vzz holds 1.81 electrons, and the two across it 1.80 each on average. These counts move charge from anions to cations, so they compare only between sites with like neighbours, and to about 0.03 electron. In our tests an imbalance of under 0.2 electron followed the gradient poorly.", "The remaining notes are on the crystal's structure and ground state.", "The magnetic order is undecided, since the lowest states are too close to rank with confidence.", "The gap depends on the order: in r²SCAN+rVV10 and on the same k-points, another state, with opposed spins and no net moment, has a gap that is 0.08 eV wider.", "Beside the open 4f shell of trivalent Ce, the gap in r²SCAN+rVV10 usually opens at the 4f levels, and one of this size was typically a third of HSE06's in our tests."]}, "run_times": {"this_property": ["r²SCAN+rVV10 single point with electric field gradients, with its SCF unconverged, 2 runs (32 atoms, 108 k-points, spin-polarised): 34 min each on 16 vCPUs.", "r²SCAN+rVV10 single point with electric field gradients (32 atoms, 108 k-points, spin-polarised): 52 min on 32 vCPUs (Intel Xeon).", "r²SCAN+rVV10 single point, with its SCF unconverged (32 atoms, 108 k-points, spin-polarised): 23 min on 16 vCPUs (Intel Xeon).", "r²SCAN+rVV10 single point (32 atoms, 108 k-points, spin-polarised): 23 min on 32 vCPUs (AMD EPYC).", "Together these used 65 vCPU-hours."]}}